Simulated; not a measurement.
{"formula": "Y4MgAg3", "space_group": "Pmmm", "property": "orbital make-up of the electronic states", "method": {"name": "r²SCAN, with Löwdin's projections of the states", "program": "our DFT code", "known_error": "In our tests on 61 crystals, our DFT code and VASP agreed within 0.05 eV on a centre and 1 point on a share nine times in ten, but another choice of orbitals often changes a share by 10 to 60% of itself, and typically moves a centre by 0.1 eV, or by 0.3 for an early metal's d and 0.7 for a metal's p."}, "notes": ["Our DFT code projects the states on free atoms' orbitals, made orthogonal by Löwdin's method, and our own script averages over energy, so counts and shares are approximate.", "A shell's centre is the mean energy of the middle 80% of its filled states, over all its element's atoms, and its marks are the means around their 10% and 90% points. Its count includes its share of the bonds, so a formally empty shell has one too.", "Energies are from the Fermi level, and states are counted down to −12 eV, or −17 for Y 4d. A shell may have gaps between its marks, so its centre is a mean and needn't be a level. Weight in a distant band can pull a mark far out, and the centre too.", "Densities of states are of both spins, and are converged to about 5%, except beside narrow peaks and in dips. Those at the Fermi level are averaged over about 0.1 eV, so beside a steep edge they take in its tail.", "The rest of the states lies in shells that aren't named, such as most elements' outer s, or in no orbital, as between the atoms. Most metals' empty p shells aren't projected on, so their neighbours' counts and shares take in part of that weight.", "The d shell of Y is wide enough to take in part of the neighbours' states, so its weight in the filled states and at the Fermi level can be too high."], "structure": {"cell": {"a": 3.68, "b": 5.181, "c": 10.332}, "sites": [["Y", "1a", 0, 0, 0], ["Y", "1c", 0, 0, 0.5], ["Y", "2r", 0, 0.5, 0.26], ["Mg", "1f", 0.5, 0.5, 0], ["Ag", "1h", 0.5, 0.5, 0.5], ["Ag", "2s", 0.5, 0, 0.2408]], "relaxed_in": "r²SCAN", "starting_structure": "a calculated one from the Alexandria database"}, "values": {"filled_shells": {"Y 4d": {"electrons_per_atom": 2.2, "centre_eV": -1.62, "lower_mark_eV": -4.7, "upper_mark_eV": -0.2}, "Ag 4d": {"electrons_per_atom": 9.7, "centre_eV": -5.14, "lower_mark_eV": -5.5, "upper_mark_eV": -4.7}}, "states_at_the_fermi_level_per_eV_per_atom": 0.7, "mean_states_per_eV_per_atom_in_ranges_from_the_fermi_level": {"−1.5 to 0 eV": 0.65, "−0.3 to 0 eV": 0.66, "0 to 0.3 eV": 0.64, "0 to 1.5 eV": 0.84}, "shares_at_the_fermi_level_percent": {"Y 4d": 69, "Ag 4d": 3, "the rest": 28}, "states_at_the_fermi_level_per_eV_per_atom_of_its_element": {"Y 4d": 0.96, "Ag 4d": 0.055}}, "ground_state": {"method": "r²SCAN", "program": "our DFT code", "energy_above_hull_meV_per_atom": 13, "magnetic_order": "none"}, "notes_on_the_results": {"notes": ["Within 1.5 eV of the Fermi level the density of states, per eV and atom and averaged over about 0.1 eV, is highest (1.61) at +0.55 eV. It stays above half of that from +0.33 to +0.78 eV. Within 1.5 eV of the Fermi level it is lowest (0.23) at +1.00 eV."]}, "run_times": {"this_property": ["Our DFT code, r²SCAN single point with density of states (8 atoms, 280 k-points, 1,638-point k-mesh for the density of states): 23 s on 16 vCPUs (AMD EPYC)."]}}